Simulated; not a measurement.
{"formula": "NbGe2", "space_group": "P6_222", "property": "dilute substitutional solute", "of": {"solute": "Co"}, "method": {"name": "r²SCAN supercell, relaxed in a fixed cell and corrected for its strain", "program": "dft", "known_error": "In pure non-magnetic metals, plain r²SCAN missed 22 measured heats of solution by 0.13 eV on average and up to 0.5, 32 changes of volume by 0.6 Å³ and up to 3.8, with transition metals' the worst, and 18 bindings with a vacancy by 0.07 eV and up to 0.2, and all three heats at saturation were 0.3 to 0.7 eV too high; no compound was checked."}, "notes": ["One atom of Co took the place of one of Ge or Nb in a supercell of 72 atoms that repeats every 10.0 Å, and the atoms were relaxed in the fixed cell. Each of two unlike sites was calculated."], "values": {"replaces": "Ge", "heat_of_solution_from_its_element_eV": 0.83, "chemical_potential_of_the_replaced_atom_for_that_heat_from_its_element_eV": -0.07, "heat_of_solution_at_saturation_eV": 1.44, "change_of_volume_Å3_per_solute_atom": -1.9, "solute_moment_μB": 1.8}, "structure": {"cell": {"a": 4.979, "c": 6.776}, "sites": [["Nb", "3c", 0.5, 0, 0], ["Ge", "6i", 0.1633, 0.3266, 0]], "relaxed_in": "r²SCAN", "starting_structure": "a calculated one from the Materials Project"}, "ground_state": {"method": "r²SCAN", "program": "dft", "energy_above_hull_meV_per_atom": 0, "magnetic_order": "none"}, "notes_on_the_results": {"notes": ["Its heat of solution on Ge is 0.83 eV, counted from ferromagnetic fcc Co (space group Fm-3m, lower in r²SCAN than its usual form). That is for the growth of the host that favours the solute most, with a chemical potential, counted from the element at 0 K, of −0.07 eV for Ge, in equilibrium with solid Nb₅Ge₃ from Alexandria. The heat would be 1.65 eV on Nb, in the growth that favours each. So those differences needn't be site preferences. The Co prefers the site of Ge to that of Nb by 0.97 eV where the host is grown poorest in Ge, and the site of Ge to that of Nb by 0.76 eV where it is poorest in Nb. At saturation the heat on Ge is 1.44 eV, with chemical potentials, counted from the elements at 0 K, of −0.55 eV for Co and 0.00 eV for Ge, in equilibrium with solid NbCoGe (structure by analogy). That heat depends on how stable solid NbCoGe really is, for which only a predicted structure was used. The higher the heat at saturation, the less dissolves. r²SCAN puts the magnetic metal Co too low in energy beside many of its compounds, so a heat that is counted from it may be some tenths of an eV too high, above all where the solute loses its moment.", "With the Co on Ge, relaxing moves the nearest atoms: 5 Ge by 0.16 Å inwards on average; 5 Nb by 0.04 Å outwards on average. The Co ends 0.05 Å off the site, and as nearest neighbours has 5 Ge at 2.56 to 2.72 Å and 5 Nb at 2.73 to 2.92 Å. By the cell's stress and the host's bulk modulus, each atom of Co would shrink the crystal by 1.9 Å³, or 12% of a mean atom's volume. The Co has a moment of 1.77 μB. A real solute's may fluctuate or be screened, which this calculation can't show, and its size and heat depend on it. The cell has a net moment of 1.75 μB, along the solute's.", "On Nb the Co would change the volume by −4.0 Å³, has a moment of 1.58 μB, and has 10 Ge at 2.62 to 2.91 Å.", "No site between the atoms was calculated. Each cell was relaxed again after the Co had been pushed 0.3 Å off its place, so that no symmetry could hold it. That gained no more than 0.02 eV. A lower form may still have been missed. Zero-point motion and the entropy of vibrations are left out."]}, "run_times": {"this_property": ["Choice of a supercell: 3 s on 16 vCPUs (AMD EPYC).", "r²SCAN single point, 3 runs (9 atoms, 1,440 k-points): 25 to 30 s each on 4 vCPUs (AMD EPYC), summing to 81 s.", "r²SCAN single point, 4 runs (72 atoms, spin-polarised): from 1.8 min (18 k-points) to 12 min (180 k-points) on 16 vCPUs (AMD EPYC), summing to 24 min.", "r²SCAN relaxation in a fixed cell, 8 runs (72 atoms, 18 k-points): from 57 s (4 steps) to 6.7 min (spin-polarised, 6 steps) on 16 vCPUs (AMD EPYC), summing to 22 min.", "Together these used 12 vCPU-hours.", "Its runs, timed or not, include those on the perfect crystal, but not any shared ones behind its elements' energies and its competing phases."]}}